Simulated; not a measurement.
{"formula": "LiF", "space_group": "Fm-3m", "property": "the electronic and static permittivities, Born charges and optical vibrations at Γ", "method": {"name": "the dielectric response, starting from the crystal as relaxed in PBE+D3", "program": "our DFT code", "run_in": "PBE+D3", "as_run": ["Our DFT code calculated the response to a field and the vibrations at Γ by perturbation theory in PBE+D3, for the relaxed crystal."], "by_quantity": ["birefringence: PBE+D3, of the electrons alone, at long wavelengths; in size", "refractive index: PBE+D3, of the electrons alone, at long wavelengths"], "in_general": "Perturbation theory gives the electronic permittivity and, except in most magnets, the Born charges. Where it can't take the ground state's functional, another stands in. Harmonic vibrations give the ions' part. Against measurements, r²SCAN's electronic permittivity was typically 5% off (HSE06's 2%), at worst 31% high or 66% low, and the top frequency 3%. Across 120 crystals, r²SCAN's static permittivity was typically 4% off below 20, and 21% above. Our DFT code gives the electrons' response and force constants. A repeat uses VASP. Our own scripts take slopes where runs give only forces or Berry phases, impose symmetry and sum rules, find the modes, and apply Gonze and Lee's formulas."}, "notes": ["Our DFT code calculated the response to a field and the vibrations at Γ by perturbation theory in PBE+D3, for the relaxed crystal."], "values": {"electronic_permittivity": 2.06, "static_permittivity": 9.1, "refractive_index": 1.437, "birefringence": 0, "lowest_optical_vibration_at_Γ_in_cm⁻¹": 309, "highest_vibration_at_Γ_without_the_longitudinal_shift_in_cm⁻¹": 309, "highest_vibration_at_Γ_with_the_longitudinal_shift_in_cm⁻¹": 646}, "structure": {"cell": {"a": 4}, "sites": [["Li", "4a", 0, 0, 0], ["F", "4b", 0.5, 0.5, 0.5]], "relaxed_in": "PBE+D3", "starting_structure": "a measured one from the Crystallography Open Database"}, "notes_on_the_results": {"notes": ["Electronic permittivity ε∞, with the ions held: 2.06. Well below the gap and above the vibrations, the mean gives a refractive index of 1.437.", "Born charges in e, as means over directions: Li +1.05, F −1.05.", "Static permittivity, with the ions free and the cell held: 9.06. The ions' part comes from the vibration at 309 cm⁻¹, whose kinetic energy is 73% Li and 27% F.", "Optical vibrations at Γ, without the longitudinal shift, in cm⁻¹: 309* (×3). Those marked * are infrared-active. With the field that a long polar wave brings, the highest frequency in any direction is 646 cm⁻¹."]}, "run_times": {"this_calculation": ["Our DFT code, PBE+D3 DFPT Γ-point phonons, permittivity and Born charges with their ground state (2 atoms, 8×8×8 k-mesh): 4 s on 4 vCPUs (Intel Xeon)."]}}